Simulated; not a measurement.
{"formula": "C11H13NO", "space_group": "P2_1", "property": "refractive index and optical absorption", "method": {"name": "r²SCAN+rVV10 by independent particles, moved to HSE06's gap, without excitons, local fields, phonons or spin–orbit coupling", "program": "dft", "known_error": "In our tests on three crystals of molecules or rare-gas atoms the refractive index was 6 to 9% too high, partly because their relaxed cells are denser than the measured ones."}, "notes": ["Local fields, which are strong in a molecule or a molecular ion, would lower the index most along its bonds, and can halve the birefringence, though they hardly changed a carbonate's.", "The onsets rest on HSE06's gap, which is too narrow in such crystals, and leave out excitons, which lower a real edge and so take back much of that error, or reverse it. In our two tests, that gap lay 0.3 and 0.4 eV above the measured edge of absorption.", "The remaining notes are on the crystal's structure and ground state.", "In a crystal of molecules, the gap in r²SCAN+rVV10 was typically 35 to 45% narrower than by G₀W₀ in our tests."], "structure": {"cell": {"a": 6.246, "b": 8.293, "c": 8.93, "beta": 106.58}, "sites": [["C", "2a", 0.0175, 0, 0.1821], ["C", "2a", 0.0425, 0.9086, 0.0581], ["C", "2a", 0.0775, 0.1043, 0.6816], ["C", "2a", 0.1341, 0.2162, 0.5628], ["C", "2a", 0.1444, 0.3867, 0.0699], ["C", "2a", 0.1667, 0.659, 0.6784], ["C", "2a", 0.189, 0.5677, 0.8237], ["C", "2a", 0.1834, 0.0447, 0.3337], ["C", "2a", 0.3518, 0.4532, 0.0746], ["C", "2a", 0.3761, 0.5456, 0.9506], ["C", "2a", 0.3814, 0.2544, 0.6019], ["H", "2a", 0.0423, 0.329, 0.5586], ["H", "2a", 0.1031, 0.5879, 0.3459], ["H", "2a", 0.1289, 0.3175, 0.1691], ["H", "2a", 0.1366, 0.1554, 0.7989], ["H", "2a", 0.1557, -0.0133, 0.6809], ["H", "2a", 0.2011, 0.8541, 0.0598], ["H", "2a", 0.2434, 0.9386, 0.4073], ["H", "2a", 0.3307, 0.1074, 0.3187], ["H", "2a", 0.4161, 0.3341, 0.5146], ["H", "2a", 0.4347, 0.3133, 0.7158], ["H", "2a", 0.4819, 0.1455, 0.6074], ["H", "2a", 0.4928, 0.4301, 0.1757], ["H", "2a", 0.4652, 0.0999, 0.048], ["O", "2a", 0.3129, 0.732, 0.6375], ["N", "2a", 0.0525, 0.1492, 0.4055]], "relaxed_in": "r²SCAN+rVV10", "starting_structure": "a measured one from the Crystallography Open Database"}, "values": {"refractive_index_at_long_wavelengths": 1.73, "electronic_permittivity": 2.98, "refractive_index_at_589_nm": 1.76, "refractive_index_at_589_nm_by_polarisation": {"along b": 1.65, "at 26° from c": 1.76, "at 43° from a": 1.88}, "birefringence_at_long_wavelengths": 0.205, "birefringence_at_589_nm": 0.232, "abbe_number": 26, "onset_of_direct_absorption_at_1_per_μm_eV": 4.78, "onset_above_band_gap_eV": 0.08, "onset_of_direct_absorption_at_10_per_μm_eV": 4.83, "direct_absorption_at_589_nm_per_μm": 0, "efficiency_of_an_ideal_solar_cell_0.5_μm_thick_by_direct_absorption_percent": 0.0}, "ground_state": {"method": "r²SCAN+rVV10", "program": "dft", "energy_above_hull_meV_per_atom": 121, "magnetic_order": "none"}, "notes_on_the_results": {"notes": ["Every transition is moved up by 0.92 eV, which makes the least direct gap 4.78 eV, as in HSE06. The band gap in HSE06 is 4.70 eV, and without phonons nothing is absorbed between the two.", "The transition across r²SCAN+rVV10's least direct gap, at Γ, is weak: its Kane energy 2|p|²/m is 0.80 eV, as a mean over polarisations. The first transition at that point whose mean Kane energy is 1 eV or more lies 0.26 eV higher. But absorption is strong just above that gap, so the transition across the least direct gap doesn't describe the edge.", "Some polarisation reaches 1 per μm at 4.78 eV, and at 4.91 eV all of them do, a spread of 0.13 eV. The first polarisation lies at 43° from c and the last along b, 90° apart.", "Up to 12 eV, the mean ε₂, smoothed by 0.1 eV, has 5 peaks, of which the lowest in energy and the most prominent are 2.8 at 5.0 eV, 4.2 at 5.7 eV, 3.4 at 6.4 eV and 1.3 at 8.2 eV.", "The remaining notes are on the crystal's structure and ground state.", "Its volume ends 6% smaller than in the measured structure from which it began. The calculation leaves out thermal and zero-point expansion."]}, "run_times": {"this_property": ["HSE06 single point with band energies (52 atoms, 12 k-points, bands at 6 k-points): 22 s on 16 vCPUs (Intel Xeon).", "r²SCAN+rVV10 single point with independent-particle optics (52 atoms, 40 k-points, 183 bands, k·p interpolation between the k-points): 46 s on 16 vCPUs (AMD EPYC).", "r²SCAN+rVV10 single point with independent-particle optics (52 atoms, 40 k-points, 1 k-point for the optics, 75 empty bands): 24 s on 16 vCPUs (AMD EPYC).", "Together these used 25 vCPU-minutes."]}}